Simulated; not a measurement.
{"formula": "Rh6Sn5B2", "space_group": "P-62m", "property": "phonon-limited electrical resistivity", "method": {"name": "Harmonic phonons and their coupling to the electrons by linear response in r²SCAN, without spin–orbit coupling, and then the Boltzmann equation, whose result our own script scales to the converged plasma energy", "program": "dft", "known_error": "In our tests it gave 0.35 to 1.6 times the measured resistivities of 37 compounds, and typically 0.85 times."}, "notes": ["The mesh of phonons stands for a supercell 11 Å wide. The electrons' smearing of 0.4 eV, with which the phonons were calculated, can hide a weak charge-density wave. For the sums over the Fermi surface, the phonons and their coupling were interpolated onto a much denser mesh.", "The resistivity that is given without an axis is the inverse of the conductivity's mean over directions, the mean free path is a mean too, and the plasma energy a root mean square.", "In our tests on 20 superconductors, λ in r²SCAN was typically 1.5 times the value inferred from experiment."], "caution": "Some of these results are doubtful; see the notes after them.", "structure": {"cell": {"a": 6.603, "c": 5.582}, "sites": [["Rh", "6i", 0.2523, 0, 0.2471], ["Sn", "2c", "1/3", "2/3", 0], ["Sn", "3g", 0.5971, 0, 0.5], ["B", "1a", 0, 0, 0], ["B", "1b", 0, 0, 0.5]], "relaxed_in": "r²SCAN", "starting_structure": "a measured one from the Crystallography Open Database"}, "values": {"resistivity_300K_microohm_cm": 20, "resistivity_by_axis_300K_microohm_cm": {"a": 20, "c": 18}, "resistivity_rise_300K_percent_per_K": 0.37, "resistivity_77K_microohm_cm": 3.1, "resistivity_of_8nm_wire_along_best_of_three_axes_300K_microohm_cm": 44, "current_weighted_mean_free_path_300K_nm": 13, "drude_lifetime_300K_fs": 21, "electronic_thermal_conductivity_by_wiedemann_franz_300K_W_per_m_K": 37, "plasma_energy_eV": 3.5, "plasma_energy_by_axis_eV": {"a": 3.3, "c": 3.7}, "root_mean_square_fermi_speed_1e6_m_per_s": 0.54, "states_of_both_spins_at_fermi_level_per_eV_per_atom": 0.25, "electron_phonon_coupling_lambda": 0.2, "transport_electron_phonon_coupling": 0.21, "phonon_energy_below_which_half_of_the_transport_coupling_lies_meV": 16, "phonon_energy_below_which_half_of_the_resistivity_at_77K_lies_meV": 14}, "ground_state": {"method": "r²SCAN", "program": "dft", "energy_above_hull_meV_per_atom": 0, "magnetic_order": "none"}, "notes_on_the_results": {"notes": ["In μΩ cm, the resistivity is 1207 times the transport coupling, λ_tr, over the square of the plasma energy in eV, times 0.94 for how fully 300 K excites the phonons, and times 0.98 for the rest: the current favours the states that scatter least, and the bands change within kT of the Fermi level. The rise with temperature and the value at 77 K are by Ziman's formula, which at 77 K lay 10 to 80% above the full Boltzmann equation in our tests.", "The wire is a square one along c, the best of three directions at right angles, whose walls scatter every electron diffusely. Wires in other directions may differ: in our two tests on cubic metals, they gave up to 7% more in NiAl, and about twice as much in ReO₃.", "The mean free path isn't scaled to the converged plasma energy, and its convergence with the mesh for the Fermi surface wasn't checked. With an eighth of the points on the mesh for the Fermi surface, the resistivity comes out within 1%, and the wire's differs by 1%. The full mesh's density of states is within 3% of the converged one. The phonons' own mesh wasn't refined."]}, "run_times": {"this_property": ["r²SCAN single point, 2 runs (13 atoms): 7 s (4×4×4 k-mesh) and 29 s (576 k-points) on 4 vCPUs (AMD EPYC).", "r²SCAN relaxation (13 atoms, 252 k-points, 3 steps): 10 s on 16 vCPUs (AMD EPYC).", "r²SCAN DFPT electron–phonon coupling with its ground state, Boltzmann resistivity and Eliashberg equations (13 atoms, 6×6×6 k-mesh, 2×2×2 q-mesh, 16×16×16 fine k- and q-mesh): 18 min on 60 vCPUs (AMD EPYC).", "Together these used 18 vCPU-hours."]}}